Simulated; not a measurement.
{"formula": "K2USnO6", "space_group": "Fm-3m", "property": "relaxed structure and formation energy", "method": {"name": "r²SCAN", "program": "dft", "known_error": "On compounds of Pa to Cm in our tests, with or without rVV10, it missed over 50 measured formation enthalpies by 0.07 to 0.08 eV per atom and 147 volumes by 2.2% on average. Its competing phases and elements may have used any of our builds. Put on one zero, their energies agreed within 0.13 meV per atom in nine of ten, but about one magnetic run in fifty ended in another state."}, "notes": ["A learned potential took the relaxation's first steps, and DFT finished it. No distortion of lower symmetry was looked for, except any that an order of spins or orbitals brings, so the crystal may be unstable against one.", "The values with spin–orbit coupling rest on a further run, with no atom moved. All the others leave it out. With Pa to Cm we haven't tested the coupling's effect on the formation energy against measurement, and it can differ much between functionals and between programs.", "The hull is built from a list of measured and predicted phases of these elements, in the same method. Most of those were relaxed by a learned potential and then loosely by DFT, which in a few left the potential's cell as it was.", "In our tests the cohesive energies of Th to Cm missed by up to 1 eV per atom.", "The formation energy is relative to bcc K, α-U, grey Sn and O₂ molecules.", "Our list of phases has no other structure of this formula, so none was compared.", "Uranium has no stable isotope, so this crystal is radioactive.", "Where empty 5f levels set the gap, that in r²SCAN can be far narrower than a hybrid functional's, and we haven't tested it against measurement.", "With spin–orbit coupling a gap in r²SCAN is usually too narrow, so it needn't be nearer the real one than the gap without."], "structure": {"cell": {"a": 8.301}, "sites": [["K", "8c", 0.25, 0.25, 0.25], ["U", "4a", 0, 0, 0], ["Sn", "4b", 0.5, 0.5, 0.5], ["O", "24e", 0.2506, 0, 0]], "relaxed_in": "r²SCAN", "before_relaxation": {"source": "a calculated one from the Alexandria database", "space_group": "Fm-3m", "cell": {"a": 8.399}, "sites": [["K", "8c", 0.25, 0.25, 0.25], ["U", "4a", 0, 0, 0], ["Sn", "4b", 0.5, 0.5, 0.5], ["O", "24e", 0.2494, 0, 0]]}}, "values": {"formation_energy_eV_per_atom": -2.56, "energy_above_hull_meV_per_atom": 0, "cohesive_energy_eV_per_atom": 5.31, "band_gap_eV": 2.24, "gap_is_direct": true, "least_direct_gap_eV": 2.24, "density_g_per_cm3": 6.16, "volume_Å3_per_atom": 14.3, "magnetic_order": "none", "formation_energy_with_spin_orbit_eV_per_atom": -2.583, "band_gap_with_spin_orbit_eV": 1.9, "least_direct_gap_with_spin_orbit_eV": 1.91, "dimensions_of_bonding": 3, "is_polar": false, "nearest_neighbours_Å": {"Sn–O": 2.07, "U–O": 2.08, "K–O": 2.93}, "neighbours": {"K": "12 O at 2.93 Å [KO₁₂ cuboctahedron]", "U": "6 O at 2.08 Å [UO₆ octahedron]", "Sn": "6 O at 2.07 Å [SnO₆ octahedron]", "O": "1 Sn at 2.07 Å, 1 U at 2.08 Å and 4 K at 2.93 Å"}, "shortest_distances_of_other_pairs_Å": {"K–U": 3.59, "K–Sn": 3.59}, "lowest_mixture_of_other_formulas": [{"formula": "K2UO4", "space_group": "I4/mmm", "share_of_atoms": 0.7, "formation_energy_eV_per_atom": -2.853, "structure_is_from": "the Materials Project"}, {"formula": "SnO2", "space_group": "P4_2/mnm", "share_of_atoms": 0.3, "formation_energy_eV_per_atom": -1.869, "structure_is_from": "the Materials Project"}], "energy_above_that_mixture_meV_per_atom": -2}, "notes_on_the_results": {"notes": ["Through its 6 O, U shares corners with 6 Sn. Through its 6 O, Sn shares corners with 6 U. That count leaves out K.", "No moments survive from a start with parallel spins.", "The band gap is direct, at Γ."]}, "run_times": {"relaxation_and_ground_state": ["The learned potential PET-OMat, first guess at the structure, which DFT may not use (10 atoms): 7 s on 4 vCPUs (Intel Xeon).", "r²SCAN single point, 3 runs (10 atoms): from 6 s (7×7×7 k-mesh) to 17 s (4×4×4 k-mesh, spin-polarised) on 4 vCPUs (Intel Xeon), summing to 29 s.", "r²SCAN relaxation (10 atoms, 4×4×4 k-mesh, 5 steps): 14 s on 4 vCPUs (Intel Xeon).", "r²SCAN single point with band energies, 2 runs (10 atoms, 4×4×4 k-mesh): 13 s (bands at 14 k-points) and 14 s (bands at 32 k-points) on 4 vCPUs (Intel Xeon).", "r²SCAN+SOC single point with band energies (10 atoms, 4×4×4 k-mesh, bands at 8 k-points): 12 s on 4 vCPUs (Intel Xeon).", "r²SCAN+SOC single point with band energies (10 atoms, 4×4×4 k-mesh, with a search for the band edges over many further k-points): 8 s on 16 vCPUs (Intel Xeon).", "Together these used 8.1 vCPU-minutes."]}}